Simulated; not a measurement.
{"formula": "La2CuIrO6", "space_group": "P2_1/m", "property": "Mössbauer parameters", "of": {"nucleus": "193Ir"}, "method": {"name": "r²SCAN", "program": "dft", "known_error": "These runs use the DFT code's usual PAW data, as the ground state did."}, "notes": ["The hyperfine field rests on the calculated magnetic order, leaves out its orbital and dipolar parts, which can be as large, and isn't given as a value. It has hardly been tested at this nucleus, and may be several times off.", "Spin–orbit coupling is left out, which can move the gradients at and beside Ir. In our tests it moved some heavy elements' by next to nothing, and Bi's in Bi₂Se₃ by over half.", "The gradients are those of the magnetic state, whose order, uneven filling of the orbitals or slight distortion can give a site a gradient or an asymmetry that the structure's symmetry forbids.", "The gradient at Ir depends on how its open d shell is filled, which spin–orbit coupling, left out here, can change. In our tests on four salts of Fe with nearly degenerate d orbitals, the splittings were mostly 1.6 to 3 times too large.", "Where the asymmetry is near 1, the signs and Vzz's axis say little.", "A range runs over a site's atoms, which the magnetic state makes differ.", "The remaining notes are on the crystal's structure and ground state.", "The magnetic orders were compared without spin–orbit coupling, which is strong on Ir, and can change which is lowest.", "r²SCAN+U can choose the wrong magnetic order, or give one to a crystal that really has none."], "caution": "The crystal's structure or ground state is in some doubt; see the notes after the results.", "values": {"sites": {"Ir1": {"isomer_shift_mm_per_s": {"from": -1.2, "to": -1.17}, "quadrupole_splitting_mm_per_s": {"from": -3.13, "to": 2.91}, "Vzz_1e21_V_per_m2": {"from": -19.0, "to": 16.6}, "asymmetry": {"from": 0.66, "to": 0.94}, "contact_hyperfine_field_T": null}, "Ir2": {"isomer_shift_mm_per_s": {"from": -1.31, "to": -1.23}, "quadrupole_splitting_mm_per_s": {"from": -4.13, "to": 3.57}, "Vzz_1e21_V_per_m2": {"from": -25.3, "to": 20.6}, "asymmetry": {"from": 0.59, "to": 0.87}, "contact_hyperfine_field_T": null}}, "mean_isomer_shift_mm_per_s": -1.23}, "structure": {"cell": {"a": 7.67, "b": 7.641, "c": 8.551, "beta": 91.43}, "sites": [["La", "2e", 0.2143, 0.25, 0.2461], ["La", "2e", 0.2276, 0.25, 0.7991], ["La", "2e", 0.7185, 0.25, 0.7866], ["La", "2e", 0.7233, 0.25, 0.2412], ["Cu", "2a", 0, 0, 0], ["Cu", "2b", 0.5, 0, 0], ["Ir", "2c", 0, 0, 0.5], ["Ir", "2d", 0.5, 0, 0.5], ["O", "2e", 0.0776, 0.25, 0.5323], ["O", "2e", 0.4733, 0.25, 0.4304], ["O", "2e", 0.5389, 0.25, 0.0167], ["O", "2e", 0.9625, 0.25, 0.973], ["O", "4f", 0.0437, 0.5424, 0.7299], ["O", "4f", 0.2477, 0.5442, 0.4337], ["O", "4f", 0.2508, 0.0396, 0.0371], ["O", "4f", 0.4488, 0.0445, 0.7282]], "relaxed_in": "r²SCAN+U (U = 3 eV on Cu)", "starting_structure": "a guess, made by putting other elements into another crystal's structure, and relaxing or resizing it with learned potentials"}, "ground_state": {"method": "r²SCAN+U", "program": "dft", "energy_above_hull_meV_per_atom": 18, "magnetic_order": "ferrimagnetic", "kind_of_order_is_decided_in_this_method": false}, "notes_on_the_results": {"notes": ["The parameters are for atoms at rest. Velocities are for the γ ray of 73 keV. They are calculated without the U, on the structure and in the magnetic order that r²SCAN+U gave. The splitting has the sign of eQVzz, for the ground level's tabulated quadrupole moment Q of +751 mb (Stone, IAEA, INDC(NDS)-0833, 2021). A site's number counts its element's sites in the structure's order.", "At Ir1 the calculation gives a contact hyperfine field of −33.2 T, counted as positive along the crystal's net spin moment.", "At Ir2 the calculation gives a contact hyperfine field of −31.3 T, counted as positive along the crystal's net spin moment.", "By Löwdin's projections in the DFT code, Ir1's d orbitals hold 7.04 electrons, and dxy + dx²−y² − (dxz + dyz)/2 − dz² is −0.19, with z along the axis of Vzz; Ir2's d orbitals hold 7.07 electrons, and dxy + dx²−y² − (dxz + dyz)/2 − dz² is −0.31, with z along the axis of Vzz. These counts move charge from anions to cations, so they compare only between sites with like neighbours, and to about 0.03 electron. A positive imbalance makes Vzz more positive, but uneven p orbitals, which aren't counted, often outweigh it.", "The isomer shift is against Ir metal, from the density at the nucleus by a straight line that is fitted to the measured shifts of 7 sites. So few sites make the known error itself unsure, and five of them are complex ions, which we calculated in salts of our own choice.", "The remaining notes are on the crystal's structure and ground state.", "The magnetic order is undecided, since the lowest states are too close to rank with confidence.", "In its magnetic order, a distortion shifts atoms by up to 0.03 Å, which is averaged out in the structure that is given.", "The electrons with a U may settle in several states, and this is the lowest that a search found in this cell.", "The crystal comes out as a metal with its U, which suits insulators: a U favours moments, and an order of charges or orbitals that would open a gap can be missed.", "We don't give the band gap with spin–orbit coupling, which is in doubt."]}, "run_times": {"this_property": ["r²SCAN single point with electric field gradients (40 atoms, 200 k-points, spin-polarised): 4.2 min on 16 vCPUs (Intel Xeon).", "r²SCAN single point with electric field gradients on a coarser k-mesh as a check (40 atoms, 108 k-points, spin-polarised): 5.0 min on 16 vCPUs (Intel Xeon).", "r²SCAN single point, 3 runs (40 atoms, spin-polarised): from 1.7 min (3×3×3 k-mesh) to 10 min (192 k-points) on 16 vCPUs, summing to 16 min.", "Together these used 6.8 vCPU-hours."]}}